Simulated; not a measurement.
{"formula": "NaBa3Y3Si6O20", "space_group": "Ama2", "property": "Bader charges", "method": {"name": "r²SCAN, with Bader's analysis of the density", "program": "our DFT code", "known_error": "In our tests on over 100 crystals, our DFT code's and VASP's mean charges of an element differed by 0.01 e in the median, and by about 0.3 e at most, in perchlorates, where our DFT code's match a calculation with all the electrons."}, "notes": ["Sites are numbered by element in the order of the structure's list, and are given only where an element's atoms differ by 0.05 e or more.", "A Bader charge is not an oxidation state: in a salt it's usually smaller, and in an alloy it also counts how the atoms share the space.", "Our own script averages the atoms' charges, and gives any maximum of the density on a bond between two like atoms of a non-metal or metalloid to those atoms.", "The remaining notes are on the crystal's structure and ground state.", "The gap in r²SCAN is typically 20 to 30% too narrow, by our tests."], "values": {"mean_charges_e": {"Na": 0.9, "Ba": 1.66, "Y": 2.3, "Si": 3.31, "O": -1.63}, "charges_of_unlike_sites_e": {"O1": -1.72, "O2": -1.64, "O3": -1.7, "O4": -1.63, "O5": -1.61, "O6": -1.61, "O7": -1.59, "O8": -1.62, "O9": -1.61, "O10": -1.61, "O11": -1.61, "O12": -1.71}, "mean_basin_volumes_Å3": {"Na": 9.4, "Ba": 24.6, "Y": 12.4, "Si": 2.8, "O": 16.7}}, "structure": {"cell": {"a": 14.692, "b": 23.703, "c": 5.516}, "sites": [["Na", "4b", 0.25, 0.1113, -0.003], ["Ba", "4b", 0.25, 0.4199, 0.0658], ["Ba", "8c", 0.1135, 0.2567, 0.0655], ["Y", "4a", 0, 0, 0.6379], ["Y", "8c", 0.0305, 0.3905, 0.6417], ["Si", "4b", 0.25, 0.1894, 0.5463], ["Si", "4b", 0.25, 0.3214, 0.5949], ["Si", "8c", 0.0565, 0.1495, 0.6019], ["Si", "8c", 0.1384, 0.0003, 0.0762], ["O", "4b", 0.25, 0.0118, 0.0765], ["O", "4b", 0.25, 0.1895, 0.2596], ["O", "4b", 0.25, 0.2524, 0.6741], ["O", "4b", 0.25, 0.3235, 0.304], ["O", "8c", 0.0009, 0.3299, 0.3355], ["O", "8c", 0.0309, 0.1879, 0.3674], ["O", "8c", 0.0351, 0.0866, 0.5076], ["O", "8c", 0.0869, 0.0568, 0.9928], ["O", "8c", 0.1066, 0.4738, 0.8332], ["O", "8c", 0.1122, 0.4522, 0.3743], ["O", "8c", 0.1614, 0.3472, 0.732], ["O", "8c", 0.1646, 0.1575, 0.6779]], "relaxed_in": "r²SCAN", "starting_structure": "a calculated one from the Materials Project"}, "ground_state": {"method": "r²SCAN", "program": "our DFT code", "energy_above_hull_meV_per_atom": 0, "magnetic_order": "none"}, "run_times": {"this_property": ["Our DFT code, r²SCAN single point with Bader charges (66 atoms, 40 k-points): 37 s on 16 vCPUs (AMD EPYC)."]}}